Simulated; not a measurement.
{"formula": "MnRhTiSe4", "space_group": "Cm", "property": "magnetic ground state among collinear orders", "method": {"name": "r²SCAN", "program": "dft", "known_error": "On metals of V to Ni other than oxides and halides in our tests, it told rightly whether a magnet has a net moment or is an antiferromagnet in 82 of 96, made strong magnets' net moments 14% too large on average, and gave moments to 13 of 22 that have no magnetic order. Its competing phases and elements may have used one too. Put on one zero, their energies agreed within 0.13 meV per atom in nine of ten, but about one magnetic run in fifty ended in another state."}, "notes": ["The moments are spins alone, and a site's is that within a sphere whose radius is about 0.4 of its atom's shortest bond.", "Moments that are too large can reverse the polarisation's sign, as they do in iron.", "In our tests r²SCAN made most magnetic metals' net moments too large, a few by over half. A weak moment can be several times too large, and even a large one may not be real.", "Without a U, r²SCAN can turn an insulating sulfide or selenide with moments into a metal, as r²SCAN did GaV₄S₈ in our tests, though most such metals had no gap in HSE06 either."], "caution": "Some of these results are doubtful; see the notes after them.", "values": {"magnetic_order": "ferrimagnetic", "kind_of_order_is_decided_in_this_method": true, "net_moment_μB_per_formula_unit": 4.08, "magnetisation_T": 0.34, "site_moments_μB": {"Mn": 4.17, "Rh": -0.26, "Ti": -0.04}, "spin_polarisation_at_fermi_level_percent": -62, "list_of_orders": [{"order": "parallel spins", "energy_meV_per_magnetic_atom": 0}, {"order": "spins opposed in none of the Mn–Mn pairs at 3.62 Å, half at 6.22 Å and half at 7.05 Å", "energy_meV_per_magnetic_atom": 12.9}, {"order": "spins opposed in none of the Mn–Mn pairs at 3.62 Å, all at 6.22 Å and all at 7.05 Å", "energy_meV_per_magnetic_atom": 21}, {"order": "spins opposed in all of the Mn–Mn pairs at 3.62 Å, none at 6.22 Å and half at 7.05 Å", "energy_meV_per_magnetic_atom": 21}]}, "structure": {"cell": {"a": 13.627, "b": 3.622, "c": 6.224, "beta": 115.57}, "sites": [["Mn", "2a", 0, 0, 0], ["Rh", "2a", 0.2539, 0, 0.2916], ["Ti", "2a", 0.7456, 0, 0.6854], ["Se", "2a", 0.1146, 0, 0.4598], ["Se", "2a", 0.3567, 0, 0.0163], ["Se", "2a", 0.6402, 0, 0.985], ["Se", "2a", 0.8812, 0, 0.5307]], "relaxed_in": "r²SCAN", "starting_structure": "a calculated one from the Open Quantum Materials Database"}, "ground_state": {"method": "r²SCAN", "program": "dft", "energy_above_hull_meV_per_atom": 39}, "notes_on_the_results": {"notes": ["By their coarse meshes of k-points, the list's energies can be several meV off.", "The polarisation is averaged over about 0.1 eV, and is negative since it favours the minority spin.", "This is the lowest state found from eight collinear starts. The list's distances and energies, per Mn, are from rougher runs with fewer k-points, on the structure relaxed from parallel spins. With the two compared states relaxed and with the full k-points, the best other state of short period whose large spins aren't parallel lies 18.9 meV per Mn higher. An order that turns over less often, as with two layers up and two down, lies closer to parallel spins, at +9.6 meV per Mn with the full k-points, but isn't counted as the best other state. The list leaves out further states, from +28 up.", "It isn't a half-metal: the majority spin has a gap of 0.13 eV, but the Fermi level lies 0.23 eV above it."]}}